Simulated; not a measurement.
{"formula": "Li3BO3", "space_group": "P2_1/c", "property": "relaxed structure and ground state", "method": {"name": "B3LYP", "program": "dft", "in_general": "The crystal is relaxed with density functional theory in a plane-wave PAW code, using B3LYP, a hybrid functional that was fitted to molecules, with a fifth of exact exchange, with spin. DFT starts from a learned potential's guess (PET-MAD or PET-OMat) where that lies near the starting structure, and from the starting structure too where the guess goes far. A few collinear magnetic orders are tried wherever a moment survives, and the relaxation keeps the starting symmetry unless such an order lowers it. All this is at 0 K, for perfectly ordered crystals, without zero-point energy, spin–orbit coupling, a Hubbard U or long-range dispersion forces. Here r²SCAN relaxes each crystal first and searches its magnetic orders. B3LYP then relaxes it again on a coarser k-mesh, and its energy is corrected to the usual mesh by the change that r²SCAN shows between the two. In HSE06, where we tested it, that leaves an error of about 2 meV per atom in an insulator, and up to 20 in a metal. Where both functionals give a crystal no moments and a gap of over 0.15 eV, and r²SCAN shows that the coarser mesh displaces its structure, that is corrected in the same way."}, "values": {"volume_Å3_per_atom": 8.75, "density_g_per_cm3": 2.16, "formation_energy_eV_per_atom": -2.523, "band_gap_eV": 7.58, "least_direct_gap_eV": 7.58, "magnetic_order": "none"}, "structure": {"cell": {"a": 3.275, "b": 9.152, "c": 8.35, "beta": 101.7}, "sites": [["Li", "4e", 0.0104, 0.2286, 0.4841], ["Li", "4e", 0.2248, 0.0239, 0.8885], ["Li", "4e", 0.4062, 0.5725, 0.8675], ["B", "4e", 0.301, 0.1868, 0.2449], ["O", "4e", 0.1442, 0.1721, 0.7192], ["O", "4e", 0.2692, 0.094, 0.1123], ["O", "4e", 0.4673, 0.1382, 0.4002]], "relaxed_in": "B3LYP", "starting_structure": "a measured one from the Crystallography Open Database", "before_relaxation": {"space_group": "P2_1/c", "cell": {"a": 3.265, "b": 9.18, "c": 8.316, "beta": 101.05}, "sites": [["Li", "4e", 0.0066, 0.233, 0.4825], ["Li", "4e", 0.229, 0.0229, 0.887], ["Li", "4e", 0.4068, 0.5712, 0.8669], ["B", "4e", 0.302, 0.1859, 0.246], ["O", "4e", 0.1388, 0.1751, 0.7218], ["O", "4e", 0.2755, 0.0936, 0.1138], ["O", "4e", 0.4744, 0.1388, 0.4004]]}}, "measured": ["Measured at an unlisted temperature: a = 3.265 Å, b = 9.180 Å, c = 8.316 Å and β = 101.05° (Stewner, Acta Crystallographica B 27, 904, 1971; COD 2106065). The relaxed volume is 0.2% larger. In the measured cell, the relaxed fractional coordinates put every atom within 0.05 Å of its measured place."], "notes_on_the_results": {"notes": ["Relaxed Li₃BO₃: space group P2_1/c, 28 atoms in the primitive cell, 8.75 Å³ per atom, 2.16 g/cm³", "Neighbours: Li1 has 5 O (4 at 1.96 to 2.03 and 1 at 2.51 Å) and 3 Li (1 at 2.47, 1 at 2.50 and 1 at 2.55 Å). Li2 has 4 O (2 at 1.94, 1 at 1.95 and 1 at 1.98 Å) [LiO₄ tetrahedron, angles 95 to 116°]. Li3 has 4 O (1 at 1.95, 2 at 1.99 and 1 at 2.02 Å) [LiO₄, with angles of 100 to 124°; 1 more O at 2.58 Å]. B has 3 O (1 at 1.37, 1 at 1.38 and 1 at 1.39 Å). O1 has 1 B at 1.39 Å and 5 Li (4 at 1.94 to 2.02 and 1 at 2.51 Å). O2 and O3 have 1 B at 1.37 to 1.38 Å and 4 Li at 1.94 to 2.03 Å. The shortest Li–B distance is 2.33 Å and Li–Li 2.36 Å.", "Formation energy: −2.523 eV per atom, from bcc Li (space group Im-3m), α-rhombohedral B (space group R-3m) and O₂ molecules.", "Magnetism: no moments.", "r²SCAN had relaxed the crystal to 8.59 Å³ per atom.", "Band gap (B3LYP): 7.58 eV, direct, at Γ. The valence bands are as high at a point near k = (0.09, 0, 0.06), to within 0.01 eV. On this structure r²SCAN's gap is 5.99 eV, and direct. Here k is in the reciprocal axes of the conventional cell."]}, "run_times": {"this_calculation": ["The learned potential PET-MAD, first guess at the structure, which DFT may not use (28 atoms): 15 s on 4 vCPUs (Intel Xeon).", "r²SCAN single point, 3 runs (28 atoms): from 4 s (48 k-points, spin-polarised) to 14 s (180 k-points) on 16 vCPUs, summing to 27 s.", "r²SCAN single point (28 atoms, 20 k-points): 9 s on 4 vCPUs (Intel Xeon).", "r²SCAN relaxation (28 atoms, 48 k-points, 5 steps): 10 s on 16 vCPUs (AMD EPYC).", "B3LYP relaxation (28 atoms, 20 k-points, 6 steps): 21 s on 16 vCPUs (AMD EPYC).", "r²SCAN single point with band energies, 2 runs (28 atoms, 48 k-points): 7 s (bands at 107 k-points) and 7 s (bands at 16 k-points) on 16 vCPUs (AMD EPYC).", "B3LYP single point with band energies (28 atoms, 20 k-points, bands at 1 k-point): 19 s on 16 vCPUs (AMD EPYC).", "Together these used 26 vCPU-minutes."]}}